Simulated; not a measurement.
{"material": "amorphous SiO₂/largely crystalline HfO₂ with an oxide layer of 75% Mo and 25% V", "family": "dipole layers between amorphous silica and largely crystalline hafnia", "design": {"dopant": "V", "codopant": "Mo", "share": 75}, "added_cations_1e14_per_cm2": {"Mo": 5.44, "V": 1.81}, "method": "Learned potentials made this structure. NEP89 quenched the two films, and PET-MAD relaxed them, and then, with every mass set to 25 u, melted the middle of the stack at 5000 K, held it at 3200 K for 4.5 ps, cooled it to 1400 K in 9 ps and then to 100 K, and relaxed it. r²SCAN at 500 eV (PAW, Γ point, dipole correction) then relaxed it for up to 12 steps, towards 0.12 eV/Å. Atoms tagged 0 stayed where the potentials put them, and those tagged 2 moved as one body. The undoped stacks' and crystalline oxides' values were calculated beforehand in the DFT code, with the same PAW files. A threshold shift is the vacuum step of a blank, which is the same stack with a layer of HfO₂, less this stack's.", "check_against_measurements": "This method missed its check: for six elements, differences between mean shifts were 0.32 V off, where 0.25 was allowed and predicting no change gives 0.44. That supports a large change's direction, and not its size. The other quantities are unchecked. No measured shift was compared for Mo. No measured shift was compared for V.", "limits": "There is no silicon channel, gate metal or fixed charge, and the layer was put at the interface by hand. The potentials have no explicit long-range electrostatics. PET-MAD's energies favour large dipoles more than r²SCAN's do, so it probably exaggerates differences between layers. The slab's free faces can set its gap. The melt's height is fixed by an assumed volume for each oxide, which the added thickness mostly repeats.", "note": "This is one small glass. Its step scatters from glass to glass by 0.6 to 1.2 V, depending on the layer, so only the mean of many is a prediction. A state's shares are as the DFT code divides it among the atoms, and another division would give other shares.", "zero_of_the_shifts": "The blank only adds HfO₂ to HfO₂, which should shift nothing, yet its vacuum step lies 0.26 ± 0.05 V from that of the stack with no layer, for an unknown cause. So the zero of these shifts is unsure by about that much, and those from the blank were mostly more negative than the measured ones. This layer's mean shift is negative from the blank and positive from the stack with no layer, so the calculation doesn't show which way it moves a threshold.", "threshold_shift_of_all_cells_V": {"mean": -0.216, "standard_error": 0.086, "cells": 121, "mean_from_the_stack_with_no_layer": 0.033}, "r2SCAN": {"vacuum_step_hafnia_less_silica_eV": -1.599, "slab_gap_eV": 2.15, "highest_filled_state_shares": {"O": 0.95, "Si": 0.05, "Hf": 0.0, "Mo": 0.0, "V": 0.0}, "lowest_empty_state_shares": {"O": 0.33, "Si": 0.0, "Hf": 0.03, "Mo": 0.37, "V": 0.26}, "threshold_shift_V": 0.648, "largest_force_left_eV_per_angstrom": 0.548, "dopants": {"Mo": {"effective_coordination_number": 4.35, "oxygen_bond_angstrom": 1.821, "share_of_its_oxygens_on_Si": 0.14, "share_of_its_oxygens_on_Hf": 0.54}, "V": {"effective_coordination_number": 3.84, "oxygen_bond_angstrom": 1.724, "share_of_its_oxygens_on_Si": 0.22, "share_of_its_oxygens_on_Hf": 0.56}}, "Si_O_Si_bridges": 42, "oxygens_on_one_Si": 12, "O_O_bonds": 0}, "structure_from_the_learned_potentials": {"cell_angstrom": [10.5, 10.5, 31.0], "elements": "O O O O Si O O Si O O O Si O O Si O O Si O O O O O O O O O O Si O Si O Si O O Si O Si O O O O Si O Si O O Si O O Si Si Si O O Si O O O O O Si Si O Si Si O Si Si Si O O O O O O O O O O Hf Hf Hf Hf Hf O Hf O O Hf Hf O O O O O O O O Hf O O O Hf Hf O Hf O O Hf Hf O Hf O O Hf O O O O O O Hf O O Hf Hf Hf O O Hf Hf Hf O Hf O O O O O O O O O O Mo O Mo O O O O O O O O V O Mo O Mo O O O O O O O Mo V Mo O O O O", "tags": "0100001010110000100011001011011001110111011010101010100011111110001101102121212122212111221212222211221212211112222121111221121121112222111112211111111111111111111111111111111", "positions_angstrom": [[1.927, 1.31, 7.894], [0.588, 4.728, 16.396], [3.949, 4.829, 6.122], [0.362, 1.265, 5.773], [1.901, 1.433, 6.261], [4.692, 8.739, 5.638], [7.758, 6.868, 12.15], [2.369, 4.428, 6.252], [0.614, 3.768, 12.19], [0.579, 6.617, 7.696], [9.505, 1.925, 13.546], [4.439, 5.34, 13.098], [9.398, 4.539, 7.473], [5.057, 4.369, 8.323], [8.849, 8.543, 6.318], [2.846, 0.21, 5.746], [1.676, 0.456, 12.938], [0.757, 1.27, 9.01], [10.086, 7.746, 5.597], [2.122, 8.178, 6.117], [7.391, 1.105, 11.572], [0.005, 6.172, 12.221], [7.41, 8.107, 5.685], [7.438, 3.297, 8.699], [5.314, 2.941, 10.408], [5.612, 6.641, 6.932], [4.519, 7.998, 9.842], [2.029, 7.447, 10.923], [5.364, 5.053, 6.892], [0.284, 4.812, 9.798], [3.908, 2.98, 11.208], [6.166, 9.104, 7.756], [8.04, 3.655, 7.222], [2.707, 3.748, 10.393], [8.47, 4.382, 12.016], [9.602, 9.038, 9.265], [9.86, 1.13, 8.205], [9.426, 4.316, 20.684], [3.562, 1.429, 11.403], [0.671, 2.209, 10.242], [2.357, 2.89, 5.699], [8.291, 9.812, 9.855], [7.175, 5.365, 11.91], [6.804, 4.389, 6.411], [1.124, 3.701, 10.665], [1.598, 4.3, 7.708], [3.62, 9.335, 11.834], [5.981, 8.136, 6.449], [8.222, 9.896, 13.931], [1.528, 5.65, 5.498], [3.229, 0.262, 12.489], [9.491, 1.085, 6.618], [6.138, 3.939, 9.464], [8.904, 10.156, 6.166], [3.611, 9.394, 7.944], [0.962, 7.053, 6.179], [3.984, 3.879, 12.537], [9.989, 7.832, 10.283], [8.729, 7.296, 14.579], [0.468, 10.035, 9.392], [6.599, 5.186, 10.405], [7.005, 10.253, 10.719], [3.594, 7.847, 11.199], [8.875, 8.168, 7.892], [4.966, 9.235, 8.835], [0.256, 5.11, 8.211], [4.169, 6.618, 12.105], [9.918, 4.747, 12.661], [3.306, 9.262, 6.345], [0.511, 7.527, 11.499], [5.652, 10.364, 9.82], [8.444, 2.309, 6.398], [2.608, 6.637, 25.44], [4.628, 8.325, 19.805], [2.604, 1.387, 25.443], [2.619, 8.183, 21.367], [6.105, 9.077, 25.499], [9.874, 5.426, 21.807], [4.352, 1.427, 23.489], [8.678, 2.864, 17.105], [9.606, 5.266, 23.969], [4.356, 2.68, 25.073], [0.857, 7.929, 25.071], [0.696, 1.326, 21.213], [7.854, 7.93, 25.07], [6.022, 5.577, 21.795], [2.505, 4.542, 19.913], [4.192, 3.536, 16.703], [7.855, 1.43, 23.488], [0.856, 2.679, 25.071], [2.956, 9.655, 19.933], [2.606, 9.077, 25.502], [2.078, 9.358, 18.071], [0.857, 4.151, 23.683], [0.852, 1.428, 23.487], [2.606, 3.828, 25.5], [9.604, 6.634, 25.441], [7.853, 6.679, 23.486], [4.741, 0.199, 20.154], [0.91, 7.051, 21.385], [6.104, 6.636, 25.441], [9.606, 3.825, 25.494], [2.654, 5.576, 21.864], [2.608, 0.016, 23.974], [7.931, 6.93, 21.352], [6.105, 1.387, 25.443], [6.105, 5.266, 23.97], [8.836, 5.988, 16.954], [2.079, 2.964, 14.841], [6.023, 4.262, 20.209], [4.304, 6.892, 21.378], [7.855, 9.402, 23.683], [6.106, 0.016, 23.973], [9.606, 9.074, 25.494], [6.106, 3.828, 25.497], [7.816, 1.432, 21.342], [4.353, 6.677, 23.484], [8.013, 5.084, 20.286], [5.995, 2.73, 21.57], [4.334, 5.52, 19.867], [6.15, 8.118, 21.873], [4.355, 4.15, 23.683], [4.355, 7.928, 25.071], [4.397, 3.064, 19.624], [0.771, 7.122, 15.514], [7.856, 2.68, 25.071], [2.134, 0.987, 14.819], [0.145, 3.157, 17.72], [4.356, 9.4, 23.684], [2.61, 0.387, 21.755], [2.592, 4.455, 15.848], [4.091, 1.825, 21.288], [9.607, 0.015, 23.971], [0.859, 9.402, 23.684], [2.606, 5.265, 23.97], [7.855, 4.152, 23.682], [6.34, 0.091, 21.938], [5.79, 1.656, 17.69], [9.51, 0.374, 21.856], [2.237, 2.89, 21.145], [2.854, 1.185, 19.018], [9.606, 1.383, 25.443], [0.855, 6.676, 23.486], [0.051, 1.627, 19.218], [6.082, 7.96, 14.278], [0.655, 0.009, 18.155], [10.422, 4.208, 19.438], [8.003, 1.171, 13.374], [3.675, 5.477, 14.519], [2.74, 8.312, 14.182], [9.615, 7.898, 21.274], [9.405, 2.869, 21.415], [0.826, 1.404, 16.866], [1.457, 6.216, 19.705], [9.62, 4.739, 14.266], [6.721, 9.177, 11.929], [7.175, 2.818, 17.911], [0.368, 8.543, 12.77], [3.97, 2.074, 17.768], [6.477, 4.307, 18.057], [7.455, 8.234, 13.393], [6.914, 1.99, 14.367], [0.912, 10.08, 20.1], [6.078, 5.17, 13.082], [2.209, 3.62, 18.05], [7.248, 7.997, 19.721], [3.45, 0.962, 16.539], [7.513, 2.625, 19.571], [9.756, 6.087, 15.553], [1.186, 8.51, 14.369], [6.207, 9.339, 20.422], [0.929, 9.885, 15.334], [9.764, 9.662, 17.782], [3.901, 0.573, 13.936], [7.423, 0.025, 19.807]]}, "structure_after_r2SCAN": {"cell_angstrom": [10.5, 10.5, 31.0], "elements": "O O O O Si O O Si O O O Si O O Si O O Si O O O O O O O O O O Si O Si O Si O O Si O Si O O O O Si O Si O O Si O O Si Si Si O O Si O O O O O Si Si O Si Si O Si Si Si O O O O O O O O O O Hf Hf Hf Hf Hf O Hf O O Hf Hf O O O O O O O O Hf O O O Hf Hf O Hf O O Hf Hf O Hf O O Hf O O O O O O Hf O O Hf Hf Hf O O Hf Hf Hf O Hf O O O O O O O O O O Mo O Mo O O O O O O O O V O Mo O Mo O O O O O O O Mo V Mo O O O O", "tags": "0100001010110000100011001011011001110111011010101010100011111110001101102121212122212111221212222211221212211112222121111221121121112222111112211111111111111111111111111111111", "positions_angstrom": [[1.927, 1.31, 7.894], [1.018, 5.19, 16.29], [3.949, 4.829, 6.122], [0.362, 1.265, 5.773], [1.901, 1.433, 6.261], [4.692, 8.739, 5.638], [7.759, 7.019, 12.002], [2.369, 4.428, 6.252], [0.698, 3.877, 12.196], [0.579, 6.617, 7.696], [9.605, 1.826, 13.35], [4.597, 5.454, 13.026], [9.398, 4.539, 7.473], [5.057, 4.369, 8.323], [8.849, 8.543, 6.318], [2.846, 0.21, 5.746], [1.949, 0.308, 13.287], [0.757, 1.27, 9.01], [10.086, 7.746, 5.597], [2.122, 8.178, 6.117], [7.38, 1.2, 11.483], [0.155, 6.345, 12.296], [7.41, 8.107, 5.685], [7.438, 3.297, 8.699], [5.305, 2.957, 10.414], [5.612, 6.641, 6.932], [4.543, 8.022, 9.84], [2.074, 7.662, 10.988], [5.364, 5.053, 6.892], [0.286, 4.835, 9.799], [3.914, 3.062, 11.232], [6.166, 9.104, 7.756], [8.04, 3.655, 7.222], [2.725, 3.794, 10.384], [8.621, 4.558, 12.045], [9.6, 9.059, 9.26], [9.86, 1.13, 8.205], [9.992, 4.958, 20.676], [3.479, 1.54, 11.535], [0.701, 2.234, 10.236], [2.357, 2.89, 5.699], [8.291, 9.855, 9.814], [7.297, 5.474, 11.845], [6.804, 4.389, 6.411], [1.141, 3.736, 10.657], [1.598, 4.3, 7.708], [3.796, 9.424, 11.865], [5.981, 8.136, 6.449], [8.12, 9.971, 13.97], [1.528, 5.65, 5.498], [3.457, 0.313, 12.593], [9.491, 1.085, 6.618], [6.146, 3.943, 9.463], [8.904, 10.156, 6.166], [3.611, 9.394, 7.944], [0.962, 7.053, 6.179], [4.048, 4.012, 12.521], [10.022, 7.878, 10.292], [8.602, 7.314, 14.499], [0.474, 10.06, 9.412], [6.676, 5.181, 10.376], [7.006, 10.318, 10.671], [3.66, 7.944, 11.212], [8.875, 8.168, 7.892], [4.966, 9.235, 8.835], [0.256, 5.11, 8.211], [4.258, 6.689, 12.031], [10.061, 4.91, 12.707], [3.306, 9.262, 6.345], [0.546, 7.714, 11.537], [5.638, 10.41, 9.782], [8.444, 2.309, 6.398], [3.193, 7.31, 25.421], [5.198, 8.956, 19.818], [3.189, 2.061, 25.424], [3.197, 8.816, 21.378], [6.691, 9.75, 25.48], [10.466, 6.073, 21.781], [4.938, 2.1, 23.47], [9.203, 3.357, 17.086], [10.192, 5.939, 23.95], [4.942, 3.354, 25.054], [1.442, 8.602, 25.051], [1.296, 1.964, 21.21], [8.44, 8.603, 25.051], [6.603, 6.249, 21.759], [3.062, 5.172, 19.87], [4.674, 3.917, 16.66], [8.44, 2.103, 23.469], [1.442, 3.352, 25.052], [3.54, 10.276, 19.941], [3.192, 9.751, 25.483], [2.595, 9.875, 18.156], [1.443, 4.824, 23.663], [1.437, 2.102, 23.468], [3.192, 4.502, 25.481], [10.19, 7.307, 25.422], [8.439, 7.353, 23.467], [5.33, 0.857, 20.058], [1.482, 7.703, 21.36], [6.69, 7.309, 25.421], [10.192, 4.498, 25.475], [3.226, 6.221, 21.837], [3.194, 0.689, 23.955], [8.498, 7.587, 21.329], [6.691, 2.06, 25.424], [6.691, 5.939, 23.95], [9.188, 6.312, 16.975], [2.525, 3.156, 14.887], [6.599, 4.899, 20.175], [4.88, 7.523, 21.359], [8.441, 10.076, 23.664], [6.691, 0.689, 23.954], [10.192, 9.747, 25.475], [6.692, 4.501, 25.478], [8.408, 2.063, 21.326], [4.939, 7.35, 23.464], [8.578, 5.715, 20.276], [6.553, 3.411, 21.555], [4.898, 6.126, 19.857], [6.748, 8.805, 21.89], [4.941, 4.824, 23.664], [4.941, 8.601, 25.052], [4.98, 3.652, 19.557], [0.546, 7.776, 15.334], [8.442, 3.354, 25.052], [2.678, 1.209, 15.106], [0.637, 3.7, 17.75], [4.941, 10.074, 23.665], [3.225, 1.032, 21.752], [2.961, 4.738, 15.819], [4.698, 2.449, 21.266], [10.193, 0.689, 23.952], [1.445, 10.075, 23.665], [3.192, 5.939, 23.951], [8.441, 4.825, 23.662], [6.861, 0.786, 21.908], [6.393, 2.17, 17.714], [10.093, 1.032, 21.849], [2.839, 3.527, 21.121], [3.337, 1.782, 19.039], [10.192, 2.057, 25.424], [1.44, 7.35, 23.467], [0.564, 2.198, 19.249], [5.992, 8.005, 14.16], [1.166, 0.525, 18.228], [10.967, 4.82, 19.417], [8.036, 1.217, 13.272], [3.951, 5.732, 14.474], [2.737, 8.361, 14.068], [10.18, 8.55, 21.276], [9.969, 3.523, 21.422], [1.356, 1.912, 16.938], [2.01, 6.84, 19.689], [9.85, 4.917, 14.318], [6.738, 9.287, 11.9], [7.717, 3.379, 17.912], [0.329, 8.82, 12.723], [4.568, 2.56, 17.815], [7.004, 4.866, 18.01], [7.429, 8.287, 13.372], [7.108, 2.195, 14.28], [1.487, 10.681, 20.167], [6.212, 5.234, 13.02], [2.697, 4.216, 18.028], [7.782, 8.598, 19.709], [4.093, 1.327, 16.637], [8.079, 3.244, 19.575], [9.951, 6.406, 15.49], [1.366, 9.144, 14.198], [6.785, 9.982, 20.408], [1.428, 10.215, 15.617], [10.231, 10.224, 17.952], [4.267, 0.708, 13.932], [8.026, 0.637, 19.81]]}, "run_times": ["melt and quench of 2 cells with the learned potential PET-MAD, 64 runs (175 atoms): 3,344 to 6,126 s each on 4 vCPUs (AMD EPYC, Intel Xeon).", "r²SCAN relaxation, 128 runs (175 atoms): 108 to 1,922 s each on 16 vCPUs (AMD EPYC, Intel Xeon).", "HSE06 single point, 3 runs (175 atoms): 608 to 1,364 s each on 16 vCPUs (AMD EPYC, Intel Xeon)."]}